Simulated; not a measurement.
{"formula": "GaAlN2", "space_group": "P3m1", "property": "point defect", "of": {"defect": "C on N's site", "site": ["N", "1b", "1/3", "2/3", 0.8698]}, "method": {"name": "HSE06 supercell at one k-point, with the atoms held where r²SCAN left them after a search in PBEsol, and corrected for its size", "program": "VASP 6.6.1, with our DFT code for the band gap and the permittivities, and pydefect 0.10.1 for the correction", "known_error": "Only two deep acceptors' levels were checked, which were 0.06 and 0.13 eV deeper than measured."}, "notes": ["Each charge's spin was chosen in PBEsol, at a k-point that splits degenerate levels, so a higher one may be the true one. Only the nearest neighbours are listed, so longer bonds may be left out.", "The remaining notes are on the crystal's structure and ground state.", "The gap in r²SCAN is typically 20 to 30% too narrow, by our tests."], "caution": "Some of these results are doubtful; see the notes after them.", "structure": {"cell": {"a": 3.143, "c": 5.093}, "sites": [["Ga", "1a", 0, 0, 0], ["Al", "1b", "1/3", "2/3", 0.498], ["N", "1a", 0, 0, 0.3851], ["N", "1b", "1/3", "2/3", 0.8698]], "relaxed_in": "r²SCAN", "starting_structure": "a calculated one from the Materials Project"}, "values": {"host_band_gap_eV": 4.21, "stable_charges": [1, 0, -1], "transition_levels": [{"charges": "+1/0", "above_valence_band_eV": 0.54, "below_conduction_band_eV": 3.67}, {"charges": "0/-1", "above_valence_band_eV": 1.23, "below_conduction_band_eV": 2.98}]}, "ground_state": {"method": "r²SCAN", "program": "our DFT code", "energy_above_hull_meV_per_atom": 8, "magnetic_order": "none"}, "notes_on_the_results": {"notes": ["Charges from +3 to −1 were calculated, in a supercell of 64 atoms whose images lie 9.8 Å apart. There, at one mean-value k-point, away from Γ, VASP relaxed 17 defect structures with PBEsol, and then, with r²SCAN, the best at each charge that the defect held. A relaxation stops, often at its first step in the second functional, once it is predicted to gain under 4 meV more in the first or 8 meV in the second, and that gain is counted. One that runs out of steps may have up to 50 meV left. The size correction (after Kumagai and Oba) uses a static permittivity of 8.6 to 9.7 by axis. Of two sites it is on the one that is lowest at a charge of −1, by 0.34 eV in PBEsol. Its other charges were started only there, and on another site its levels may differ.", "VASP then ran HSE06 on four of the defect's structures and on the perfect cell, with the atoms held. Those are the states that were stable in r²SCAN or might become so, and the hybrid hasn't tested any other charge. The valence-band top is the perfect cell's highest level, moved by r²SCAN's step from its k-point to the true top, and the gap of 4.2 eV is HSE06's by our DFT code.", "As the Fermi level rises through the gap, the defect's charge goes from +1 to 0, then −1. (+1/0) lies 0.54 eV above the valence-band top and 3.67 eV below the conduction-band bottom. (0/−1) lies 1.23 eV above the valence-band top and 2.98 eV below the conduction-band bottom.", "Counting from the valence-band top, the study from r²SCAN's energies, in the same gap, has (+1/0) at 0.81 eV; (0/−1) at 1.42 eV.", "At a charge of −1, it has 3 Ga at 1.91 Å and 1 Al at 1.92 Å, where N had 1 Al at 1.89 Å and 3 Ga at 1.93 Å. At a charge of 0, with one unpaired electron and 37% of the atoms' spin on one C, it has 3 Ga at 1.94 to 1.99 Å and 1 Al at 1.95 Å, where N had 1 Al at 1.89 Å and 3 Ga at 1.93 Å. At a charge of +1, with two unpaired electrons and 34% of the atoms' spin on one C, it has 1 Al at 1.96 Å and 3 Ga at 2.01 Å, where N had 1 Al at 1.89 Å and 3 Ga at 1.93 Å.", "HSE06 often makes so wide a gap too narrow, by a few tenths of an eV or, in the widest, by over 2 eV, so levels may lie further from one edge or both than is given, and one just inside the true gap may be missed."]}, "run_times": {"this_property": ["Our DFT code, r²SCAN single point (4 atoms, 243 k-points): 3 s on 4 vCPUs (AMD EPYC 9R45).", "Our DFT code, HSE06 single point (4 atoms, 144 k-points): 5 s on 16 vCPUs (AMD EPYC).", "Our DFT code, r²SCAN single point with band energies (4 atoms, 450 k-points, bands at 4 k-points): 4 s on 4 vCPUs (AMD EPYC).", "Our DFT code, r²SCAN DFPT Γ-point phonons, permittivity and Born charges with their ground state (4 atoms, 243 k-points, further k-points of its own for the field's response): 25 s on 4 vCPUs (Intel Xeon Platinum 8259CL).", "pydefect, finite-size charge corrections, 25 runs: 2 to 3 s each on 4 vCPUs, summing to 51 s.", "Its runs, timed or not, include those on the perfect crystal, and the semilocal search for the defect's structures."]}}